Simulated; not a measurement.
{"formula": "Ag2HgTeBr2", "space_group": "Cmc2_1", "property": "relaxed structure and formation energy", "method": {"name": "r²SCAN+rVV10", "program": "dft", "known_error": "On compounds with a large volume per atom in our tests, it missed measured formation enthalpies by 0.06 eV per atom and volumes by 1.7% on average. Its competing phases and elements may have used any of our builds. Put on one zero, their energies agreed within 0.13 meV per atom in nine of ten, but about one magnetic run in fifty ended in another state."}, "notes": ["The values with spin–orbit coupling rest on a further run, with no atom moved. All the others leave it out.", "The hull is built from a list of measured and predicted phases of these elements, in the same method. Most of those were relaxed by a learned potential and then loosely by DFT, which in a few left the potential's cell as it was.", "In our tests the cohesive energies of 22 transition metals missed by 0.4 eV per atom on average, and a compound carries its elements' errors in proportion.", "Our list of phases has no other structure of this formula, so none was compared.", "r²SCAN+rVV10 puts Cu's and Ag's filled d levels too high, so such a compound's gap is typically 1 to 2 eV too narrow, and can close."], "caution": "Some of these results are doubtful; see the notes after them.", "values": {"formation_energy_eV_per_atom": -0.336, "energy_above_hull_meV_per_atom": 33, "cohesive_energy_eV_per_atom": 2.43, "band_gap_eV": 1.12, "gap_is_direct": false, "least_direct_gap_eV": 1.33, "density_g_per_cm3": 6.97, "volume_Å3_per_atom": 27.93, "magnetic_order": "none", "formation_energy_with_spin_orbit_eV_per_atom": -0.332, "band_gap_with_spin_orbit_eV": 1.1, "least_direct_gap_with_spin_orbit_eV": 1.26, "dimensions_of_bonding": 3, "is_polar": true, "nearest_neighbours_Å": {"Hg–Te": 2.67, "Ag–Br": 2.69}, "neighbours": {"Ag": "3 Br (1 at 2.69, 1 at 2.75 and 1 at 2.78 Å) and 1 Te at 2.79 Å [AgBr₃Te, with angles of 96 to 137°]", "Hg": "2 Te at 2.67 and 2.68 Å (173° apart), 2 Br at 3.30 Å and 2 Hg at 3.30 Å [HgTe₂Br₂, with angles of 92, 107 and 173°; 2 more Br at 3.50 Å]", "Te": "2 Hg at 2.67 and 2.68 Å and 2 Ag at 2.79 Å", "Br": "3 Ag (1 at 2.69, 1 at 2.75 and 1 at 2.78 Å) and 1 Hg at 3.30 Å"}, "shortest_distances_of_other_pairs_Å": {"Ag–Ag": 3.54, "Ag–Hg": 3.84}, "lowest_mixture_of_other_formulas": [{"formula": "AgBr", "space_group": "Fm-3m", "share_of_atoms": 0.389, "formation_energy_eV_per_atom": -0.436, "structure_is_from": "the Materials Project"}, {"formula": "Hg3Te2Br2", "space_group": "I2_13", "share_of_atoms": 0.389, "formation_energy_eV_per_atom": -0.41, "structure_is_from": "the Materials Project"}, {"formula": "Ag5Te2Br", "space_group": "Pnma", "share_of_atoms": 0.222, "formation_energy_eV_per_atom": -0.181, "structure_is_from": "the Materials Project"}], "energy_above_that_mixture_meV_per_atom": 33}, "structure": {"cell": {"a": 15.394, "b": 6.6, "c": 6.597}, "sites": [["Ag", "8b", 0.1685, 0.0978, 0], ["Hg", "4a", 0, 0.4848, 0.3989], ["Te", "4a", 0, 0.1809, 0.1306], ["Br", "8b", 0.1723, 0.2987, 0.6301]], "relaxed_in": "r²SCAN+rVV10", "before_relaxation": {"source": "a calculated one, made by putting other elements into a structure from the Materials Project or the Crystallography Open Database and relaxing it with the learned potential PET-OMat", "space_group": "Cmc2_1", "cell": {"a": 14.601, "b": 7.54, "c": 7.31}, "sites": [["Ag", "8b", 0.176, 0.1524, 0], ["Hg", "4a", 0, 0.4725, 0.4046], ["Te", "4a", 0, 0.2408, 0.1241], ["Br", "8b", 0.169, 0.1979, 0.624]]}}, "notes_on_the_results": {"notes": ["DFT reaches this structure both by itself and after a learned potential has taken the relaxation's first steps. No distortion of lower symmetry was looked for, except any that an order of spins or orbitals brings, so the crystal may be unstable against one.", "The crystal's relaxation moved far from the starting structure.", "Through its 1 Te and 3 Br, Ag shares corners with 7 Ag (Ag–Br/Te–Ag 80 to 137°) and 5 Hg. Through its 2 Te and 2 Br, Hg shares corners with 10 Ag and 2 Hg (Hg–Te–Hg 76°).", "The formation energy is relative to fcc Ag, solid Hg, trigonal Te and solid Br₂.", "No lower state came from starting with parallel or opposed spins.", "The band gap is indirect, from a point near k = (1, 0.39, 0.01) to the zone-boundary point k = (1, 0, 0). The least direct gap lies at a point near k = (0.42, 0, 0). Here k is in the reciprocal axes of the conventional cell."]}, "run_times": {"relaxation_and_ground_state": ["The learned potential PET-MAD, first guess at the structure, which DFT may not use (12 atoms): 15 s on 4 vCPUs (AMD EPYC).", "r²SCAN+rVV10 single point, 6 runs (12 atoms): from 8 s (3×3×3 k-mesh, light settings) to 32 s (120 k-points) on 4 vCPUs, summing to 2.0 min.", "r²SCAN+rVV10 relaxation, 3 runs (12 atoms): from 20 s (3×3×3 k-mesh, 4 steps) to 60 s (36 k-points, 8 steps) on 4 vCPUs (Intel Xeon), summing to 1.9 min.", "r²SCAN+rVV10 single point with band energies, 4 runs (12 atoms, 36 k-points): from 11 s (bands at 15 k-points) to 25 s (bands at 52 k-points) on 4 vCPUs, summing to 71 s.", "r²SCAN+rVV10+SOC single point with band energies (12 atoms, 3×3×3 k-mesh, bands at 11 k-points): 4 s on one H100 GPU.", "Together these used 21 vCPU-minutes and 4 s of an H100."]}}